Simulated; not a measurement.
{"formula": "MgB2", "space_group": "P6/mmm", "property": "orbital make-up of the electronic states", "method": {"name": "r²SCAN, with Löwdin's projections of the states", "program": "our DFT code", "known_error": "In our tests on 61 crystals, our DFT code and VASP agreed within 0.05 eV on a centre and 1 point on a share nine times in ten, but another choice of orbitals often changes a share by 10 to 60% of itself, and typically moves a centre by 0.1 eV, or by 0.3 for an early metal's d and 0.7 for a metal's p."}, "notes": ["Our DFT code projects the states on free atoms' orbitals, made orthogonal by Löwdin's method, and our own script averages over energy, so counts and shares are approximate.", "A shell's centre is the mean energy of the middle 80% of its filled states, over all its element's atoms, and its marks are the means around their 10% and 90% points. Its count includes its share of the bonds, so a formally empty shell has one too.", "Energies are from the Fermi level, and states are counted down to −17 eV. A shell may have gaps between its marks, so its centre is a mean and needn't be a level. Weight in a distant band can pull a mark far out, and the centre too.", "Densities of states are of both spins, and are converged to about 5%, except beside narrow peaks and in dips. Those at the Fermi level are averaged over about 0.1 eV, so beside a steep edge they take in its tail.", "The rest of the states lies in shells that aren't named, such as most elements' outer s, or in no orbital, as between the atoms. Most metals' empty p shells aren't projected on, so their neighbours' counts and shares take in part of that weight."], "structure": {"cell": {"a": 3.068, "c": 3.514}, "sites": [["Mg", "1a", 0, 0, 0], ["B", "2d", "1/3", "2/3", 0.5]], "relaxed_in": "r²SCAN", "starting_structure": "a measured one from the Crystallography Open Database"}, "values": {"filled_shells": {"B 2p": {"electrons_per_atom": 2.9, "centre_eV": -3.87, "lower_mark_eV": -8.8, "upper_mark_eV": -0.9}}, "states_at_the_fermi_level_per_eV_per_atom": 0.22, "mean_states_per_eV_per_atom_in_ranges_from_the_fermi_level": {"−1.5 to 0 eV": 0.25, "−0.3 to 0 eV": 0.23, "0 to 0.3 eV": 0.21, "0 to 1.5 eV": 0.13}, "shares_at_the_fermi_level_percent": {"B 2p": 91, "the rest": 9}, "states_at_the_fermi_level_per_eV_per_atom_of_its_element": {"B 2p": 0.3}}, "ground_state": {"method": "r²SCAN", "program": "our DFT code", "energy_above_hull_meV_per_atom": 0, "magnetic_order": "none"}, "notes_on_the_results": {"notes": ["Within 1.5 eV of the Fermi level the density of states, per eV and atom and averaged over about 0.1 eV, is highest (0.27) at the lower end of that range. Within 1.5 eV of the Fermi level it is lowest (0.086) at the upper end of that range."]}, "run_times": {"this_property": ["Our DFT code, r²SCAN single point with density of states (3 atoms, 1,690 k-points, 11,875-point k-mesh for the density of states): 5 s on 4 vCPUs (Intel Xeon)."]}}